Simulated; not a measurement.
{"material": "amorphous As₃₀Ge₃₀Te₂₈Se₁₂", "family": "selector and phase-change alloys", "design": {"base": "Ge", "second": "Se", "second_percent": 12, "third": "As", "third_percent": 30, "fourth": "Te", "fourth_percent": 28}, "nominal_atomic_percent": {"As": 30.0, "Ge": 30.0, "Se": 12.0, "Te": 28.0}, "method": "One cell of this glass, which learned potentials quenched from the melt and DFT then relaxed. One cell's values scatter about the glass's. The melts were cooled under a load, which was chosen to bring six trial glasses near their measured densities. So fast a quench leaves more disorder than a real glass has, and the composition may really crystallise or unmix. VASP then calculated the cells in r²SCAN+rVV10 at one k-point, without spin. A cell counts as relaxed if no force is over 0.15 eV/Å. A learned potential proposes how the ions follow a strain or a field, and directions in which it slides are pinned. That can leave one cell's modulus a fifth too high. The moduli are Voigt's averages, an upper bound. Neighbours are counted within 0.4 Å of the sum of their covalent radii but not across four-membered rings, and their means are over the atoms. The mean bond length averages each kind of bond's median. The formation energy is from the elements' crystals and molecules, whose runs had their own cutoff and k-meshes, with no correction. The electrons' responses are plain r²SCAN's. The spectrum is of independent electrons on a finer mesh, with the empty bands raised by HSE06's shift. Tauc's line is fitted where α is 100,000 to 400,000 per cm. The index is at 1550 nm, from that spectrum alone. The index leaves out the defects' absorption, below the Tauc gap or under 0.25 eV in r²SCAN. A nearly gapless cell's index can be a fifth from the others'.", "check_against_measurements": {"summary": "Against measurements on chalcogenide films and glasses, this method's mean error, and its root-mean-square error in a change, were: density 3% low and 4% (32 cases, and 1 with no value); Young's modulus 14% low and 20% (32 cases); index 7% high and 11% (18 cases); dielectric constant κ 4% high and 24% (8 cases, and 2 with no value); Tauc gap 22% low and 29% (27 cases). Over amorphous materials of all sorts, they were 1% high and 2% for 50 bond lengths, and 1% high and 13% for 53 coordination numbers. Between like materials the Tauc gap did no better than predicting no change. There were too few cases to judge dielectric constant κ. No formation energy or thermal conductivity was compared.", "properties": {"density": {"bar": "met", "least_change_taken_as_resolved": "10%"}, "Young's modulus": {"bar": "missed, with an error in a change of 20%, against a bar of 13% and 44% for predicting no change", "least_change_taken_as_resolved": "22%"}, "refractive index": {"bar": "missed, with an error in a change of 11%, against a bar of 3.5% and 22% for predicting no change", "least_change_taken_as_resolved": "13%"}, "mean bond length": {"bar": "missed, with an error in a change of 2.7% among films, against a bar of 2% and 22% for predicting no change", "least_change_taken_as_resolved": "4%"}, "mean coordination number": {"bar": "missed, with an error in a change of 13% (15% among films), against a bar of 10% and 69% for predicting no change", "least_change_taken_as_resolved": "17%"}}, "failed": {"Tauc gap, between like materials": "an error in a change of 29%, against a bar of 9% and 24% for predicting no change"}}, "atoms_in_the_cell": {"As": 30, "Ge": 30, "Se": 12, "Te": 28}, "density_g_per_cm3": 5.185, "youngs_modulus_gpa": 27.61, "mean_coordination": 2.92, "mean_bond_length_angstrom": 2.539, "formation_energy_ev_per_atom": 0.022, "refractive_index": 4.111, "tauc_gap_ev": 0.695, "bulk_modulus_gpa": 23.018, "shear_modulus_gpa": 10.619, "hse06_gap_between_levels_at_gamma_ev": 0.294, "failures": ["It gave no response to a field. Its gap in r²SCAN is under 0.25 eV, which is too narrow for a finite field."], "structure_from_the_learned_potential": {"cubic_cell_side_angstrom": 14.279, "positions_angstrom": {"As": [[4.642, 7.283, 9.991], [12.656, 9.716, 6.224], [9.862, 10.196, 4.856], [7.351, 9.149, 7.625], [4.062, 2.995, 4.342], [10.812, 1.341, 8.668], [13.257, 0.581, 0.785], [6.334, 2.626, 7.286], [5.731, 11.151, 10.667], [3.75, 8.841, 6.496], [10.595, 14.125, 6.675], [4.489, 4.109, 6.503], [10.167, 7.167, 7.174], [2.663, 3.506, 8.081], [1.304, 6.913, 10.567], [14.056, 2.776, 0.117], [8.579, 13.274, 11.002], [10.181, 8.258, 3.264], [2.362, 0.277, 12.669], [1.2, 0.87, 3.914], [0.871, 13.384, 0.004], [6.344, 1.707, 13.177], [1.927, 7.968, 12.733], [12.791, 4.154, 6.858], [5.862, 7.46, 6.604], [2.742, 4.298, 12.395], [3.762, 3.736, 0.326], [5.22, 0.546, 8.057], [1.636, 3.319, 3.959], [0.369, 8.985, 9.658]], "Ge": [[2.069, 10.413, 12.164], [9.372, 2.704, 4.971], [3.946, 3.519, 10.3], [12.923, 9.871, 1.025], [12.367, 6.314, 7.9], [13.809, 5.285, 11.404], [13.01, 13.609, 6.603], [5.279, 10.107, 12.829], [8.846, 4.415, 13.707], [2.463, 11.72, 2.651], [10.265, 6.346, 4.829], [7.326, 10.764, 4.402], [14.134, 8.067, 7.436], [3.517, 0.575, 4.89], [10.549, 11.659, 3.018], [6.511, 8.931, 9.906], [4.067, 1.305, 14.265], [1.189, 2.44, 12.418], [7.885, 7.987, 13.578], [11.126, 0.801, 13.72], [13.727, 11.724, 5.233], [2.41, 7.439, 1.304], [12.261, 11.036, 8.294], [1.575, 3.715, 1.525], [12.728, 5.123, 13.841], [9.943, 7.527, 0.727], [10.495, 3.265, 7.165], [4.382, 7.827, 12.391], [9.555, 0.846, 1.44], [3.721, 8.747, 4.029]], "Se": [[11.83, 5.817, 10.183], [12.532, 8.361, 3.035], [4.702, 10.604, 2.896], [12.878, 12.351, 3.093], [3.51, 11.316, 13.831], [0.464, 5.833, 1.295], [13.741, 12.858, 8.734], [10.354, 5.207, 1.257], [14.088, 1.309, 5.9], [10.618, 10.803, 0.822], [7.174, 10.186, 14.231], [14.25, 3.036, 10.471]], "Te": [[4.404, 14.226, 2.175], [6.24, 11.35, 6.773], [8.401, 13.172, 2.792], [8.69, 8.117, 11.082], [2.018, 11.964, 5.408], [5.836, 6.422, 14.017], [1.29, 9.152, 3.104], [1.946, 6.859, 6.489], [11.024, 13.208, 11.934], [8.188, 4.885, 4.249], [12.642, 5.237, 4.502], [9.852, 11.969, 7.914], [3.952, 6.282, 3.21], [8.361, 1.289, 9.642], [8.907, 5.093, 8.141], [12.002, 7.968, 13.45], [14.13, 11.769, 12.453], [6.923, 8.103, 4.299], [10.817, 3.028, 12.414], [7.202, 13.554, 13.276], [3.269, 10.785, 9.821], [2.642, 0.925, 7.637], [7.611, 2.629, 1.154], [11.147, 1.94, 3.195], [7.241, 1.167, 5.25], [12.114, 9.43, 10.275], [4.857, 1.073, 10.592], [6.027, 5.061, 10.207]]}}, "structure_relaxed_by_dft": {"cubic_cell_side_angstrom": 14.203, "positions_angstrom": {"As": [[4.701, 7.258, 9.927], [12.479, 9.672, 6.27], [9.738, 10.062, 4.744], [7.303, 9.088, 7.542], [4.078, 2.995, 4.324], [10.729, 1.273, 8.723], [13.215, 0.515, 0.872], [6.222, 2.555, 7.266], [5.794, 11.165, 10.599], [3.638, 8.786, 6.407], [10.465, 14.05, 6.689], [4.47, 4.131, 6.48], [10.064, 7.103, 7.219], [2.572, 3.593, 8.024], [1.396, 6.852, 10.432], [13.849, 2.734, 0.174], [8.484, 13.151, 10.935], [10.235, 8.133, 3.298], [2.313, 0.308, 12.607], [1.258, 0.821, 3.835], [0.94, 13.338, 0.103], [6.341, 1.784, 13.047], [1.913, 7.954, 12.653], [12.712, 4.102, 6.942], [5.745, 7.38, 6.621], [2.626, 4.317, 12.363], [3.706, 3.778, 0.323], [5.023, 0.468, 7.96], [1.63, 3.274, 3.937], [0.54, 8.963, 9.528]], "Ge": [[2.077, 10.401, 12.056], [9.283, 2.641, 4.983], [3.858, 3.526, 10.266], [12.925, 9.875, 1.156], [12.271, 6.271, 7.943], [13.768, 5.335, 11.312], [12.898, 13.56, 6.51], [5.306, 10.12, 12.752], [8.872, 4.4, 13.639], [2.638, 11.819, 2.556], [10.164, 6.226, 4.889], [7.16, 10.651, 4.403], [14.017, 8.004, 7.384], [3.571, 0.577, 4.919], [10.408, 11.566, 2.926], [6.571, 8.916, 9.876], [4.061, 1.351, 14.154], [1.086, 2.44, 12.392], [7.932, 8.017, 13.539], [11.072, 0.668, 13.636], [13.578, 11.617, 5.189], [2.484, 7.228, 1.102], [12.232, 11.023, 8.323], [1.515, 3.65, 1.509], [12.738, 5.213, 13.736], [9.985, 7.49, 0.772], [10.416, 3.195, 7.178], [4.396, 7.848, 12.31], [9.414, 0.756, 1.397], [3.727, 8.705, 3.923]], "Se": [[11.705, 5.827, 10.216], [12.579, 8.35, 3.167], [4.847, 10.603, 2.915], [12.754, 12.247, 3.013], [3.506, 11.321, 13.746], [0.402, 5.801, 1.312], [13.721, 12.85, 8.641], [10.348, 5.152, 1.302], [13.941, 1.328, 5.7], [10.568, 10.674, 0.75], [7.224, 10.232, 14.145], [14.089, 3.036, 10.432]], "Te": [[4.493, 0.028, 2.158], [6.112, 11.286, 6.777], [8.222, 13.018, 2.794], [8.776, 8.132, 11.055], [1.94, 11.809, 5.31], [5.86, 6.473, 13.963], [1.43, 9.198, 2.665], [1.817, 6.845, 6.167], [10.972, 13.084, 11.735], [8.031, 4.817, 4.291], [12.525, 5.093, 4.559], [9.773, 11.842, 7.889], [3.988, 6.222, 3.163], [8.233, 1.227, 9.574], [8.803, 5.018, 8.126], [12.099, 7.893, 13.435], [14.055, 11.768, 12.458], [6.906, 7.967, 4.328], [10.748, 2.908, 12.359], [7.196, 13.554, 13.246], [3.343, 10.766, 9.714], [2.482, 1.009, 7.571], [7.569, 2.641, 1.125], [11.01, 1.871, 3.175], [7.145, 1.108, 5.215], [12.287, 9.497, 10.386], [4.757, 1.048, 10.504], [6.009, 4.997, 10.251]]}}, "run_times": ["melt and quench on a learned NEP in LAMMPS, and an anneal on PET-MAD-S 1.6, 6 runs (100 atoms): 1,067 to 1,243 s each on 4 vCPUs (AMD EPYC).", "r²SCAN+rVV10 relaxation in VASP, 6 runs (100 atoms): 319 to 1,003 s each on 16 vCPUs (AMD EPYC, Intel Xeon).", "r²SCAN response to a field in VASP, 3 runs (100 atoms): 2,189 to 2,812 s each on 16 vCPUs (AMD EPYC, Intel Xeon).", "r²SCAN+rVV10 force constants in VASP, 3 runs (100 atoms): 358 to 694 s each on 16 vCPUs (AMD EPYC, Intel Xeon).", "r²SCAN+rVV10 elastic constants in VASP, 6 runs (100 atoms): 733 to 1,293 s each on 16 vCPUs (AMD EPYC, Intel Xeon).", "HSE06 levels in VASP, 4 runs (100 atoms): 156 to 393 s each on 16 vCPUs (AMD EPYC, Intel Xeon).", "r²SCAN optical spectrum in VASP, 4 runs (100 atoms): 437 to 631 s each on 16 vCPUs (AMD EPYC, Intel Xeon).", "r²SCAN response to a field in VASP, with no result: 73 s on 16 vCPUs (Intel Xeon)."]}